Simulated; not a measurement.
{"formula": "Ba3Bi2TeO9", "space_group": "P-3c1", "property": "Seebeck coefficient against doping and temperature", "of": {"carriers": "holes"}, "method": {"name": "Boltzmann equation at a constant relaxation time, on HSE06's bands with spin–orbit coupling, as our own script fitted them to its levels and r²SCAN's", "program": "The DFT code and BoltzTraP2 26.3.1", "known_error": "In our only tests with gaps over 1 eV in r²SCAN, on three oxides and TiCoSb, whose gaps reach 2.2 eV, it fell short of all 14 measured coefficients, typically by a third. Our checks add no k-points between the lines that a note describes, so a value can occasionally be off by several times what they show, above all where many bands cross near an edge, as in a supercell."}, "notes": ["Each mass is that of one parabolic band with as many holes and the same conductivity or Seebeck coefficient.", "The values without an axis are for grains of all orientations side by side.", "While one sign of carrier conducts, the coefficient depends on how the relaxation time changes with energy, and not on its length. The second set of values has scattering in proportion to the density of states, which in doped crystals missed measurements by more, nearly always falling short, and sometimes had the wrong sign.", "The highest power factor is sought among the dopings of 10¹⁷ to 10²¹ per cm³ that give the coefficient the carriers' own sign, and leave the Fermi level within 0.5 eV of the gap.", "Doping only moves the Fermi level in the static crystal's bands, which is crude at 10²¹ per cm³. Phonon drag and polarons are left out, and whether the crystal can be so doped or so heated isn't calculated.", "The remaining notes are on the crystal's structure and ground state.", "With spin–orbit coupling a gap in r²SCAN is usually too narrow, so it needn't be nearer the real one than the gap without."], "structure": {"cell": {"a": 6.212, "c": 14.819}, "sites": [["Ba", "2a", 0, 0, 0.25], ["Ba", "4d", "1/3", "2/3", 0.081], ["Bi", "4d", "1/3", "2/3", 0.3324], ["Te", "2b", 0, 0, 0], ["O", "6f", 0.4459, 0, 0.25], ["O", "12g", 0.0759, 0.2857, 0.9248]], "relaxed_in": "r²SCAN", "starting_structure": "a measured one from the Crystallography Open Database"}, "values": {"net_doping_per_cm3": [1e+18, 1e+19, 1e+20, 1e+21], "seebeck_coefficient_microvolt_per_K": {"300 K": [642, 443, 245, 56], "600 K": [695, 497, 298, 101], "900 K": [724, 526, 327, 129]}, "seebeck_coefficient_with_scattering_by_density_of_states_microvolt_per_K": {"300 K": [632, 434, 236, 46], "600 K": [682, 484, 285, 85], "900 K": [710, 511, 312, 112]}, "seebeck_coefficient_by_axis_microvolt_per_K": {"a": {"300 K": [643, 445, 247, 62], "600 K": [701, 503, 304, 111], "900 K": [733, 534, 336, 138]}, "c": {"300 K": [640, 441, 243, 47], "600 K": [686, 487, 288, 85], "900 K": [711, 512, 314, 111]}}, "conductivity_over_relaxation_time_1e18_per_ohm_m_s": {"300 K": [0.026, 0.26, 2.6, 22], "600 K": [0.022, 0.22, 2.2, 19], "900 K": [0.019, 0.19, 1.9, 16]}, "conductivity_over_relaxation_time_by_axis_1e18_per_ohm_m_s": {"a": {"300 K": [0.023, 0.23, 2.2, 20], "600 K": [0.02, 0.2, 2.0, 18], "900 K": [0.018, 0.18, 1.7, 16]}, "c": {"300 K": [0.032, 0.32, 3.2, 26], "600 K": [0.027, 0.27, 2.6, 21], "900 K": [0.021, 0.21, 2.1, 17]}}, "fermi_level_below_the_valence_band_top_eV": {"300 K": [-0.14, -0.08, -0.01, 0.1], "600 K": [-0.32, -0.2, -0.08, 0.09], "900 K": [-0.52, -0.34, -0.16, 0.06]}, "conductivity_mass_in_electron_masses": {"300 K": [1.1, 1.1, 1.1, 1.3], "600 K": [1.3, 1.3, 1.3, 1.5], "900 K": [1.5, 1.5, 1.5, 1.8]}, "seebeck_mass_in_electron_masses": {"300 K": [3.2, 3.1, 3.0, 1.9], "600 K": [2.4, 2.4, 2.3, 1.8], "900 K": [2.0, 2.0, 2.0, 1.6]}, "highest_power_factor_over_relaxation_time_1e10_W_per_m_K2_s": {"300 K": 18, "600 K": 27, "900 K": 31}, "doping_at_that_power_factor_per_cm3": {"300 K": 2e+20, "600 K": 4e+20, "900 K": 5e+20}, "seebeck_coefficient_at_that_power_factor_microvolt_per_K": {"300 K": 174, "600 K": 185, "900 K": 188}, "gap_of_these_bands_eV": 2.22}, "ground_state": {"method": "r²SCAN", "program": "dft", "energy_above_hull_meV_per_atom": 0, "magnetic_order": "none"}, "notes_on_the_results": {"notes": ["The bands are r²SCAN's, corrected by a fit to HSE06's own levels at 33 k-points. Near the edges the fit misses a point that is left out of it by about 2 meV, on average.", "The bands have a gap of 2.22 eV, against a gap of 1.77 eV in r²SCAN with spin–orbit coupling.", "The sums count the calculated bands' states within 1.2 eV of the band edges, with BoltzTraP2's limit on the Fermi function's argument (fd._FD_XMAX) set to 60. For the second set, our script finds the mean squared velocity at each energy in bins of 0.005 meV, on up to eight randomly shifted k-meshes.", "BoltzTraP2 interpolated the bands from 577 k-points that symmetry leaves distinct, and misses further points near the edges by about 1 meV. The crystal's lattice planes lie up to 14.8 Å apart, so each k-point near a band edge was put on a line of 16 across the zone, at right angles to those planes. As a check, the sums were repeated with lines of half as many, and with a Fourier series that is smoother from one line to the next, each time with other random shifts. That changes the given tables of Seebeck coefficients and conductivities by 3% or less, with a coefficient's size taken as at least 86 μV/K and at most 500.", "The remaining notes are on the crystal's structure and ground state.", "Without spin–orbit coupling, a wide gap in r²SCAN of an oxide of Bi is typically within about 10% of the measured edge of absorption."]}, "run_times": {"this_property": ["r²SCAN+SOC single point with band energies, 7 runs (30 atoms, 36 k-points): from 20 s (bands at 3 k-points) to 68 s (bands at 43 k-points) on 16 vCPUs (AMD EPYC), summing to 6.0 min.", "Gaussian-process model of a hybrid's correction to the bands, 3 runs: 1 s each on 4 vCPUs (AMD EPYC), summing to 3 s.", "HSE06+SOC single point with band energies, 5 runs (30 atoms, 9 k-points, bands at 6 k-points, light settings): 2.2 to 2.8 min each on 32 vCPUs (AMD EPYC), summing to 12 min.", "r²SCAN+SOC single point with band energies, 7 runs (30 atoms, 36 k-points): from 74 s to 5.8 min (both of those: bands at 58 k-points) on 16 vCPUs (Intel Xeon), summing to 18 min.", "BoltzTraP2, band interpolation and Boltzmann transport, 3 runs (30 atoms, 6 bands): from 9 s (293 irreducible k-points) to 15 s (577 irreducible k-points) on 4 vCPUs (AMD EPYC), summing to 39 s.", "Together these used 13 vCPU-hours."]}}